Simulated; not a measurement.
{"formula": "ZrTi2NiPd3As4", "space_group": "Pm", "property": "electric field gradients and quadrupole couplings", "method": {"name": "r²SCAN", "program": "our DFT code", "known_error": "In our tests on 74 crystals, 83 quadrupole couplings of various elements lay typically 10% from the measured ones, and within 25% four times in five, though small ones can be far off."}, "notes": ["The gradients are for atoms at rest. Vzz is the tensor's principal value of largest size. A coupling is the size of eQVzz/h, for the isotope's tabulated quadrupole moment Q (Stone, IAEA, INDC(NDS)-0833, 2021). A site's number counts its element's sites in the structure's order.", "The gradient at Ni is less sure than the known error says. In our repeats of gradients over 0.3 × 10²¹ V/m² that passed our other checks, our DFT code's and VASP's sizes differed by over a quarter at 17 of 48 sites of Ni and 12 of 44 of Ir, against 4% of all others."], "caution": "Some of these results are doubtful; see the notes after them.", "structure": {"cell": {"a": 6.351, "b": 3.83, "c": 7.499, "beta": 90.47}, "sites": [["Zr", "1a", 0, 0, 0], ["Ti", "1b", 0.078, 0.5, 0.3711], ["Ti", "1b", 0.5732, 0.5, 0.5085], ["Ni", "1b", 0.686, 0.5, 0.1339], ["Pd", "1a", 0.3997, 0, 0.2464], ["Pd", "1a", 0.8877, 0, 0.6258], ["Pd", "1b", 0.1706, 0.5, 0.7453], ["As", "1a", 0.3052, 0, 0.5651], ["As", "1a", 0.7904, 0, 0.3088], ["As", "1b", 0.3009, 0.5, 0.0614], ["As", "1b", 0.743, 0.5, 0.8203]], "relaxed_in": "r²SCAN", "starting_structure": "a calculated one from the Open Quantum Materials Database"}, "values": {"sites": {"Zr": {"Vzz_1e21_V_per_m2": -4.74, "asymmetry": 0.88, "isotope": "91Zr", "quadrupole_coupling_size_MHz": 20.2, "highest_NQR_line_MHz": 5.43}, "Ti1": {"Vzz_1e21_V_per_m2": -1.81, "asymmetry": 0.19, "isotope": "49Ti", "quadrupole_coupling_size_MHz": 10.8, "highest_NQR_line_MHz": 2.31}, "Ti2": {"Vzz_1e21_V_per_m2": -1.6, "asymmetry": 0.11, "isotope": "49Ti", "quadrupole_coupling_size_MHz": 9.57, "highest_NQR_line_MHz": 2.05}, "Ni": {"Vzz_1e21_V_per_m2": 0.82, "asymmetry": 0.8, "isotope": "61Ni", "quadrupole_coupling_size_MHz": 3.21, "highest_NQR_line_MHz": 1.77}, "Pd1": {"Vzz_1e21_V_per_m2": null}, "Pd2": {"Vzz_1e21_V_per_m2": null}, "Pd3": {"Vzz_1e21_V_per_m2": null}, "As1": {"Vzz_1e21_V_per_m2": 9.37, "asymmetry": 0.27, "Vzz_axis": "towards a neighbouring Pd", "isotope": "75As", "quadrupole_coupling_size_MHz": 70.5, "highest_NQR_line_MHz": 35.7}, "As2": {"Vzz_1e21_V_per_m2": -3.35, "asymmetry": 0.87, "Vzz_axis": "towards a neighbouring Zr", "isotope": "75As", "quadrupole_coupling_size_MHz": 25.2, "highest_NQR_line_MHz": 14.1}, "As3": {"Vzz_1e21_V_per_m2": -2.86, "asymmetry": 0.73, "Vzz_axis": "along b", "isotope": "75As", "quadrupole_coupling_size_MHz": 21.5, "highest_NQR_line_MHz": 11.7}, "As4": {"Vzz_1e21_V_per_m2": 14.2, "asymmetry": 0.92, "Vzz_axis": "at 51° to its shortest bond (to Ni)", "isotope": "75As", "quadrupole_coupling_size_MHz": 107, "highest_NQR_line_MHz": 60.6}}}, "ground_state": {"method": "r²SCAN", "program": "our DFT code", "energy_above_hull_meV_per_atom": 31, "magnetic_order": "none"}, "notes_on_the_results": {"notes": ["In 10²¹ V/m², Vzz comes out as +1.84 (asymmetry 0.29) at Pd1, +2.19 (asymmetry 0.18) at Pd2 and −2.7 (asymmetry 0.36) at Pd3. That isn't given as a value, since it's what is left of large parts that cancel, on which our codes have disagreed.", "By Löwdin's projections, As1's p orbital along the axis of Vzz holds 1.22 electrons, and the two across it 1.32 each on average; As2's p orbital along the axis of Vzz holds 1.33 electrons, and the two across it 1.32 each on average; As4's p orbital along the axis of Vzz holds 1.16 electrons, and the two across it 1.30 each on average. These counts move charge from anions to cations, so they compare only between sites with like neighbours, and to about 0.03 electron. In our tests an imbalance of under 0.2 electron followed the gradient poorly.", "At Zr, Ti1, Ti2 and Ni, a coarser mesh of k-points may change the gradient by up to a quarter, or by 0.04 × 10²¹ V/m² where it is small.", "Where the asymmetry is near 1, Vzz's sign and axis say little."]}, "run_times": {"this_property": ["Our DFT code, r²SCAN single point with electric field gradients, 2 runs (11 atoms): 28 s (480 k-points) and 43 s (1,008 k-points) on 16 vCPUs (AMD EPYC).", "Our DFT code, r²SCAN single point (11 atoms, 480 k-points): 37 s on 16 vCPUs (AMD EPYC).", "Together these used 29 vCPU-minutes."]}}